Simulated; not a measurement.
{"formula": "SrCu2O2", "space_group": "I4_1/amd", "property": "lattice thermal conductivity", "of": {"temperature_K": 300}, "method": {"name": "the phonons' Boltzmann equation with three-phonon, four-phonon and isotope scattering, and wave-like tunnelling between branches, on forces from r²SCAN", "program": "The DFT code, phono3py 4.13 and FourPhonon 1.3, with our own scripts for the force constants", "known_error": "In our test of r²SCAN near 300 K on 7 crystals with such strongly damped phonons, it was typically a factor of 1.4 from the measured value, and mostly too low."}, "notes": ["The crystal is taken as perfectly ordered, and any mixing of its elements on one kind of site, as in a solid solution, would usually lower the conductivity, and greatly if their masses differ widely.", "The conductivity is a mean over directions, for the perfect lattice as it is at 0 K, whether or not that survives to this temperature.", "The force constants were fitted to the forces in 82 randomly displaced supercells, with Born charges found by perturbation theory with r²SCAN.", "The strongest bonds set the cubic forces' share, which says little of a loosely held atom.", "The carriers' medians are weighted by the heat that each mode carries, and that of the free path needn't be the product of the other two. These medians follow whichever modes still carry the heat, so more scattering can raise them.", "Branches are counted from the lowest at each wavevector.", "The phonons' mesh has 810 wavevectors, and a listed mode's share of the heat is that of all its equivalent wavevectors together. The modes nearest Γ also stand for the longer waves that the mesh misses, so their shares, and those of the lowest frequencies, depend on the mesh. The four-phonon rates are sampled at random, so the lifetime and share of a mode that is scattered mostly that way can be far off.", "Tunnelling between branches is in the conductivity, and is left out of the shares of the heat and of the medians. Tunnelling isn't calculated again for any figure in grains, with one isotope or without four-phonon scattering.", "The grains' walls are taken to scatter every phonon.", "Wavevectors q are in the reciprocal axes of the conventional cell.", "The remaining notes are on the crystal's structure and ground state.", "r²SCAN binds monovalent Cu in oxides too weakly against divalent Cu and the metal, by about 0.1 eV for each Cu atom in our test against measurement. So it makes Cu₂O unstable against CuO and Cu, though the real one is stable.", "r²SCAN puts Cu's and Ag's filled d levels too high, so such a compound's gap is typically 0.8 to 1.5 eV too narrow, and can close."], "caution": "Some of these results are doubtful; see the notes after them.", "values": {"conductivity_W_per_m_K": 2.6, "conductivity_by_axis_W_per_m_K": {"a": 2.5, "b": 2.5, "c": 2.8}, "isotopically_pure_conductivity_W_per_m_K": 2.6, "conductivity_in_100_nm_grains_W_per_m_K": 2.0, "lattice_thermal_diffusivity_mm2_per_s": 1.1, "isochoric_heat_capacity_MJ_per_m3_K": 2.42, "heat_carriers": {"median_free_path_nm": 9.4, "median_speed_km_per_s": 1.9, "median_lifetime_ps": 4.8, "percent_of_heat_capacity_that_carries_half_the_heat": 1.3}, "frequency_below_which_heat_is_carried_cm-1": {"50%": 49, "90%": 156}, "percent_of_heat_by_frequency_cm-1": {"0 to 20": 18, "20 to 40": 18, "40 to 60": 22, "60 to 80": 13, "80 to 100": 10, "100 to 120": 4, "120 to 140": 2, "140 to 160": 4, "160 to 180": 3, "180 to 200": 2, "over 200": 5}, "percent_of_heat_by_branch": {"1": 31, "2": 17, "3": 16, "4": 3, "5": 5, "6": 7, "7 to 30": 21}, "modes_that_carry_the_most_heat": [{"branch": 1, "at": "q = (1/9, 0, 0)", "equivalent_wavevectors": 4, "frequency_cm-1": 13, "speed_km_per_s": 1.9, "lifetime_ps": 130, "percent_of_heat": 5.5}, {"branch": 3, "at": "q = (1/9, 0, 1/5)", "equivalent_wavevectors": 8, "frequency_cm-1": 48, "speed_km_per_s": 4.8, "lifetime_ps": 10, "percent_of_heat": 4.7}, {"branch": 1, "at": "q = (1/9, 0, 1/5)", "equivalent_wavevectors": 8, "frequency_cm-1": 19, "speed_km_per_s": 2.0, "lifetime_ps": 57, "percent_of_heat": 4.3}, {"branch": 2, "at": "q = (1/9, 0, 0)", "equivalent_wavevectors": 4, "frequency_cm-1": 15, "speed_km_per_s": 2.1, "lifetime_ps": 83, "percent_of_heat": 4.3}, {"branch": 3, "at": "q = (0, 0, 1/5)", "equivalent_wavevectors": 2, "frequency_cm-1": 41, "speed_km_per_s": 5.7, "lifetime_ps": 18, "percent_of_heat": 3.3}, {"branch": 1, "at": "q = (1/9, 1/9, 0)", "equivalent_wavevectors": 4, "frequency_cm-1": 20, "speed_km_per_s": 2.1, "lifetime_ps": 56, "percent_of_heat": 2.4}, {"branch": 3, "at": "q = (1/9, 1/9, 1/5)", "equivalent_wavevectors": 8, "frequency_cm-1": 53, "speed_km_per_s": 3.9, "lifetime_ps": 8.5, "percent_of_heat": 2.3}, {"branch": 1, "at": "q = (0, 0, 1/5)", "equivalent_wavevectors": 2, "frequency_cm-1": 14, "speed_km_per_s": 2.0, "lifetime_ps": 80, "percent_of_heat": 1.9}], "heat_capacity_weighted_anharmonic_linewidth_percent_of_frequency": 5.7, "cubic_forces_at_classical_thermal_displacements_percent_of_harmonic": 24, "four_phonon_percent_of_heat_carrying_phonons_scattering": 19, "tunnelling_percent_of_conductivity": 13}, "structure": {"origin_choice": 2, "cell": {"a": 5.459, "c": 9.795}, "sites": [["Sr", "4a", 0, 0.75, 0.125], ["Cu", "8d", 0, 0, 0.5], ["O", "8e", 0, 0.25, 0.1251]], "relaxed_in": "r²SCAN", "starting_structure": "a calculated one from the Materials Project"}, "ground_state": {"method": "r²SCAN", "program": "dft", "energy_above_hull_meV_per_atom": 29, "magnetic_order": "none"}, "notes_on_the_results": {"notes": ["The conductivity would be 25% higher without four-phonon scattering, and unchanged in the relaxation-time approximation.", "Our own correction for the longest sound waves, which phono3py's mesh samples poorly, gives 12% of the conductivity.", "At 300 K its phonons are strongly damped. Heat then also shifts their frequencies, which is left out, and can change the value by a third or more.", "A separate calculation of its harmonic spectrum, by frozen waves, found no imaginary mode at its own wavevectors."]}, "run_times": {"this_property": ["Drawing of randomly displaced supercells: 1 s on 4 vCPUs (AMD EPYC).", "r²SCAN single point, 72 runs: from 11 s (30 atoms, 4 k-points) to 38 s (50 atoms, 6 k-points) on 4 vCPUs, summing to 29 min.", "r²SCAN single point, 14 runs: from 9 s (40 atoms, 12 k-points) to 20 s (50 atoms, 12 k-points) on 16 vCPUs (AMD EPYC), summing to 2.7 min.", "r²SCAN DFPT permittivity and Born charges with their ground state (10 atoms, 5×5×5 k-mesh, 5×5×5 k-mesh for the density and further k-points of its own for the field's response): 13 s on 16 vCPUs (AMD EPYC).", "phono3py and FourPhonon, phonon Boltzmann transport with three-phonon scattering and randomly sampled four-phonon processes, after a fit of force constants to given forces (10 atoms, 810 three-phonon q-points): 3.1 min on 16 vCPUs (AMD EPYC).", "Together these used 3.5 vCPU-hours."]}}